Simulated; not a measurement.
{"formula": "BaB2S3O13", "space_group": "Pnma", "property": "orbital make-up of the electronic states", "method": {"name": "r²SCAN, with Löwdin's projections of the states", "program": "our DFT code", "known_error": "In our tests on 61 crystals, our DFT code and VASP agreed within 0.05 eV on a centre and 1 point on a share nine times in ten, but another choice of orbitals often changes a share by 10 to 60% of itself, and typically moves a centre by 0.1 eV, or by 0.3 for an early metal's d and 0.7 for a metal's p."}, "notes": ["Our DFT code projects the states on free atoms' orbitals, made orthogonal by Löwdin's method, and our own script averages over energy, so counts and shares are approximate.", "A shell's centre is the mean energy of the middle 80% of its filled states, over all its element's atoms, and its marks are the means around their 10% and 90% points. Its count includes its share of the bonds, so a formally empty shell has one too.", "Energies are from the valence-band top, and states are counted down to −12 eV, or −17 for Ba 5p. A shell may have gaps between its marks, so its centre is a mean and needn't be a level. Weight in a distant band can pull a mark far out, and the centre too.", "The shares of the highest filled and the lowest empty state are means over any states that are degenerate with them. Those within 0.3 eV can differ, since a flatter band nearby can outweigh that state.", "The empty d shell of Ba is projected on for the shares, and not for the counts.", "The d shell of Ba is wide enough to take in part of the neighbours' states, so its weight in the filled states can be too high.", "These states are calculated without spin–orbit coupling, which would split Ba 5p.", "The remaining notes are on the crystal's structure and ground state.", "The gap in r²SCAN is typically 20 to 30% too narrow, by our tests."], "caution": "Some of these results are doubtful; see the notes after them.", "values": {"filled_shells": {"Ba 5p": {"electrons_per_atom": 6.0, "centre_eV": -9.72, "lower_mark_eV": -10.2, "upper_mark_eV": -7.6}, "B 2p": {"electrons_per_atom": 1.1, "centre_eV": -7.05, "lower_mark_eV": -10.4, "upper_mark_eV": -2.9}, "S 3p": {"electrons_per_atom": 1.3, "centre_eV": -6.45, "lower_mark_eV": -9.8, "upper_mark_eV": -3.0}, "O 2p": {"electrons_per_atom": 4.9, "centre_eV": -3.04, "lower_mark_eV": -8.0, "upper_mark_eV": -0.4}}, "shares_within_0.3_eV_of_the_valence_band_top_percent": {"O 2p": 98, "the rest": 1}, "shares_within_0.3_eV_of_the_conduction_band_bottom_percent": {"O 2p": 10, "Ba 5d": 5, "B 2p": 3, "S 3p": 1, "the rest": 81}, "shares_of_the_highest_filled_state_percent": {"O 2p": 98, "Ba 5d": 1, "the rest": 1}, "shares_of_the_lowest_empty_state_percent": {"O 2p": 8, "B 2p": 2, "Ba 5d": 2, "S 3p": 1, "the rest": 86}}, "structure": {"cell": {"a": 17.283, "b": 12.519, "c": 4.438}, "sites": [["Ba", "4c", 0.2166, 0.25, 0.0256], ["B", "8d", 0.0816, 0.6502, 0.5624], ["S", "4c", 0.0449, 0.25, 0.6381], ["S", "8d", 0.1497, 0.564, 0.0566], ["O", "4c", 0.0473, 0.25, 0.96], ["O", "4c", 0.1218, 0.25, 0.5081], ["O", "4c", 0.3813, 0.25, 0.0319], ["O", "8d", 0.0013, 0.1526, 0.5199], ["O", "8d", 0.0808, 0.6067, 0.8793], ["O", "8d", 0.1215, 0.5654, 0.3826], ["O", "8d", 0.165, 0.0453, 0.9824], ["O", "8d", 0.2152, 0.6356, 0.0225]], "relaxed_in": "r²SCAN", "starting_structure": "a calculated one from the Materials Project"}, "ground_state": {"method": "r²SCAN", "program": "our DFT code", "energy_above_hull_meV_per_atom": 0, "magnetic_order": "none"}, "notes_on_the_results": {"notes": ["What a shell has below the lowest energy that is counted, as in the 2s bands of N, O and F, is left out, so its count can be short. That limit may run through a band here, so the marks and centres of B 2p may depend on it.", "The highest energy at which Ba 5p holds most of the states is −9.61 eV, with no empty range between that and the next filled states.", "The rest of the states lies in shells that aren't named, such as most elements' outer s, or in no orbital, as between the atoms. At the conduction-band bottom it is so large that the named shells are a poor description. Most metals' empty p shells aren't projected on, so their neighbours' counts and shares take in part of that weight."]}, "run_times": {"this_property": ["Our DFT code, r²SCAN single point with density of states, 2 runs (76 atoms, 54 k-points, 260-point k-mesh for the density of states): 3.7 to 4.1 min each on 16 vCPUs (AMD EPYC).", "Of these, the runs added for the analysis of the shells (methods run: r²SCAN) used 66 vCPU-minutes.", "Of these, the runs added for the analysis of the band edges (methods run: r²SCAN) used 59 vCPU-minutes.", "A calculation may also rest on runs that weren't added for it."]}}